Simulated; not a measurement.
{"formula": "TlVSbI6", "space_group": "P312", "property": "Mössbauer parameters", "of": {"nucleus": "121Sb"}, "method": {"name": "r²SCAN+rVV10", "program": "dft", "known_error": "In our tests its isomer shifts missed 16 measured ones by 0.5 mm/s on average, and its quadrupole couplings missed 83 measured ones of various elements, three of them Sb's, by 10% in the median."}, "notes": ["The parameters are for atoms at rest. Velocities are for the γ ray of 37.13 keV. They are calculated without the U, on the structure and in the magnetic order that r²SCAN+U+rVV10 gave. The coupling is eQVzz, for the ground level's tabulated quadrupole moment Q of −543 mb (Stone, IAEA, INDC(NDS)-0833, 2021).", "The hyperfine field rests on the calculated magnetic order, leaves out its orbital and dipolar parts, and isn't given as a value. At Sb in Pd₂MnSb it was 15% too large (Phys. Rev. C 13, OSTI 7362589).", "The isomer shift is against InSb, from the density at the nucleus by a straight line that is fitted to the measured shifts of 16 sites. In our tests that line put InSb itself at +0.47 mm/s, and not at zero. How well it ranks similar crystals hasn't been tested.", "Spin–orbit coupling is left out, which can move the gradients at and beside Tl, Sb and I. In our tests it moved some heavy elements' by next to nothing, and Bi's in Bi₂Se₃ by over half.", "The gradients are those of the magnetic state, whose order, uneven filling of the orbitals or slight distortion can give a site a gradient or an asymmetry that the structure's symmetry forbids.", "The remaining notes are on the crystal's structure and ground state.", "In our tests on five chlorides and bromides, the gap in r²SCAN with a U was up to 1.5 eV too narrow.", "With spin–orbit coupling a gap in r²SCAN+U+rVV10 is usually too narrow, so it needn't be nearer the real one than the gap without.", "r²SCAN+U+rVV10 can choose the wrong magnetic order, or give one to a crystal that really has none."], "caution": "The crystal's structure or ground state is in some doubt; see the notes after the results.", "structure": {"cell": {"a": 7.562, "c": 7.386}, "sites": [["Tl", "1a", 0, 0, 0], ["V", "1d", "1/3", "2/3", 0.5], ["Sb", "1f", "2/3", "1/3", 0.5], ["I", "6l", 0.0159, 0.374, 0.7301]], "relaxed_in": "r²SCAN+U+rVV10 (U = 1 eV on V)", "starting_structure": "a calculated one from the Alexandria database"}, "values": {"sites": {"Sb": {"isomer_shift_mm_per_s": -8.42, "quadrupole_coupling_mm_per_s": -0.71, "Vzz_1e21_V_per_m2": 1.63, "asymmetry": 0.15, "Vzz_axis": "along c", "contact_hyperfine_field_T": null}}}, "ground_state": {"method": "r²SCAN+U+rVV10", "program": "dft", "energy_above_hull_meV_per_atom": 48, "magnetic_order": "antiferromagnetic"}, "notes_on_the_results": {"notes": ["At Sb the calculation gives a contact hyperfine field of size 1.0 T.", "By Löwdin's projections, Sb's valence shell holds 1.98 s and 2.42 p electrons, of which the p orbital along the axis of Vzz holds 0.80 electrons, and the two across it 0.81 each on average. These counts move charge from anions to cations, so they compare only between sites with like neighbours, and to about 0.03 electron. In our tests an imbalance of under 0.2 electron followed the gradient poorly. In a few test crystals an s electron was worth about −19 mm/s of shift, and a p electron +1.", "The remaining notes are on the crystal's structure and ground state.", "The spins lie 7.4 Å or more apart and hardly couple, so they would be paramagnetic at all but the lowest temperatures.", "The ground state's band edges weren't searched for again with spin–orbit coupling, so its gap with that may be too wide."]}, "run_times": {"this_property": ["r²SCAN+rVV10 single point, 2 runs (18 atoms, spin-polarised): 18 s (18 k-points) and 56 s (72 k-points) on 16 vCPUs (Intel Xeon).", "r²SCAN+rVV10 single point with electric field gradients (18 atoms, 72 k-points, spin-polarised): 1.7 min on 16 vCPUs (Intel Xeon).", "r²SCAN+rVV10 single point (18 atoms, 72 k-points, spin-polarised): 2.1 min on 16 vCPUs (Intel Xeon).", "Together these used 81 vCPU-minutes."]}}